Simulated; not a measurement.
{"formula": "Cu12Sb4S13", "space_group": "I-43m", "property": "the elastic constants, and the bulk, shear and Young's moduli", "method": {"name": "small strains, starting from the crystal as relaxed in optB88-vdW", "program": "VASP 6.6.1", "run_in": "optB88-vdW", "as_run": ["VASP strained the relaxed crystal, in optB88-vdW."], "in_general": "The cell is strained slightly along each independent direction, its atoms are relaxed, and the elastic constants are read from the stresses, in the ground state's own method and magnetic order. The moduli are Hill's means for a dense polycrystal at 0 K. They say how a perfect crystal gives at first, and nothing of when it yields or breaks. Our DFT code, VASP or ABINIT gives the forces and stresses, and our own scripts fit the constants to them. Outside our DFT code they also relax the atoms, and they correct VASP's stress for its cutoff."}, "notes": ["VASP strained the relaxed crystal, in optB88-vdW."], "caution": "Some of these results are doubtful; see the notes after them.", "values": {"bulk_modulus_in_GPa": null, "shear_modulus_in_GPa": null, "Young's_modulus_in_GPa": null}, "structure": {"cell": {"a": 10.394}, "sites": [["Cu", "12d", 0.25, 0.5, 0], ["Cu", "12e", 0.2225, 0, 0], ["Sb", "8c", 0.2271, 0.2271, 0.2271], ["S", "2a", 0, 0, 0], ["S", "24g", 0.1165, 0.1165, 0.6348]], "relaxed_in": "optB88-vdW", "starting_structure": "a measured one from the Crystallography Open Database"}, "notes_on_the_results": {"notes": ["Stiffness: a strain of about 2% moves atoms by up to 0.41 Å, too far for the stresses to be taken as linear in it, so there are no reliable elastic constants. The crystal is very soft along that motion, or unstable. Atoms of the site Cu2 move furthest, one of them roughly along [10−1], under the strain ε₃ = −2%, ε₆ = +3%.", "A linear fit to the stresses all the same gives, in GPa, C₁₁ = 68.3, C₁₂ = 48.4, C₄₄ = 11.7 (atoms relaxed under strains of about 2%). Hill's mean of those gives a bulk modulus of 55.0 GPa and a shear modulus of 10.9 GPa. These numbers may be far off, and don't count as results."]}, "run_times": {"this_calculation": ["The learned potential PET-OMat, finite-difference Hessian to precondition DFT's relaxation, 2 runs (29 atoms): 14 to 16 s each on 4 vCPUs (AMD EPYC).", "VASP, optB88-vdW relaxation in a fixed cell for the elastic constants, 2 runs (29 atoms, 7×7×7 k-mesh, 9 steps): 95 min to 1.7 h each on 32 vCPUs (AMD EPYC).", "Together these used 105 vCPU-hours."]}}